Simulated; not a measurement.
{"formula": "TiGeO4", "space_group": "P2_1/c", "property": "doping limits", "method": {"name": "r²SCAN supercells of the charged native defects, at one k-point, corrected for their size, and set against HSE06's band edges", "program": "VASP 6.6.1, with our DFT code for the band edges and the permittivity, and pydefect 0.10.1 for the correction", "known_error": "Where two crystals' limits differed by 0.75 eV or more, the one with the lower value had reached the higher measured carrier density in 26 of 26 p-type pairs, mostly against three oxides, and 36 of 47 n-type ones, and in wide gaps the limits can be too hopeful by 0.7 eV or more."}, "notes": ["The limits are from vacancies of Ti, Ge and O; interstitial Ti, Ge and O; the antisites O on Ti, O on Ge, Ti on O, Ge on O and Ge on Ti. Net charges are in brackets, with any spin. With its electrons paired, each is taken at its usual charges, or, if it has none, at growing charges of both signs, up to one that is too great for it, and beyond 4 only as far as its ions' full charges lead. Unpaired electrons are tried where one of those states has a level for them. A listed state needn't be the defect's stable one anywhere in the gap, and at a high charge may include carriers that the host traps beside it. The supercell has 96 atoms, and its images lie 10.7 Å apart. There, at one mean-value k-point, away from Γ, VASP relaxed 82 defect structures with PBEsol, and then, with r²SCAN, each defect's best at each charge that it held. A relaxation stops, often at its first step in the second functional, once it is predicted to gain under 4 meV more in the first or 8 meV in the second, and that gain is counted. One that runs out of steps may have up to 50 meV left. The size correction (after Kumagai and Oba) uses a static permittivity of 33 to 188 by axis.", "A limit is the Fermi level at which the first of these native defects costs nothing, and says nothing of whether a dopant dissolves or is shallow.", "The remaining notes are on the crystal's structure and ground state.", "The gap in r²SCAN is typically 20 to 30% too narrow, by our tests."], "caution": "Some of these results are doubtful; see the notes after them.", "structure": {"cell": {"a": 5.373, "b": 4.492, "c": 5.347, "beta": 113.47}, "sites": [["Ti", "2a", 0, 0, 0], ["Ge", "2d", 0.5, 0, 0.5], ["O", "4e", 0.1603, 0.1864, 0.3554], ["O", "4e", 0.3534, 0.7023, 0.6571]], "relaxed_in": "r²SCAN", "starting_structure": "a calculated one from the Alexandria database"}, "values": {"host_band_gap_eV": 3.22, "p_type_limit_above_valence_band_eV": 1.11, "n_type_limit_below_conduction_band_eV": -0.18, "growth_for_these_limits": "the best for each doping", "are_only_lower_bounds": true}, "ground_state": {"method": "r²SCAN", "program": "our DFT code", "energy_above_hull_meV_per_atom": 46, "magnetic_order": "none"}, "notes_on_the_results": {"notes": ["Aligned by the mean electrostatic potential, HSE06's valence-band top lies 0.76 eV below r²SCAN's, and its conduction-band bottom 0.53 eV above r²SCAN's, whose gap is 1.93 eV with the supercell's settings. HSE06 can make a gap this wide too narrow, and both limits too hopeful. In our tests the limits were up to 0.7 eV too hopeful in main-group oxides and nitrides, and the gaps fell shortest in salts, while those of titanates and a tantalate were about right. The chemical potentials are bounded by the crystal's competing phases, calculated in our DFT code with r²SCAN at 0 K, and by O₂ at 1000 K and 1 bar, with free energies from CODATA and the NIST-JANAF tables. Any lower form of its own formula is ignored. These energies put the crystal 46 meV per atom above its competing phases of other formulas, so it is taken as level with them, which narrows the chemical potentials' range or fixes them.", "p-type limit: 1.11 eV, counted from the valence-band top into the gap. With the Fermi level there, interstitial Ge (4+) costs nothing. This is with chemical potentials, counted from the elements at 0 K, of −7.78 eV for Ti, −3.25 eV for Ge and −1.10 eV for O, in equilibrium with O₂ gas at 1000 K and 1 bar, solid GeO₂ from the Materials Project and solid TiO₂ from the Materials Project.", "In that growth, with the Fermi level at the valence-band top, the formation energies, in the order in which the donors would pin it, are −4.44 eV for interstitial Ge (4+), −1.89 eV for the O vacancy (2+), −3.76 eV for interstitial Ti (4+), −4.93 eV for Ge on O (6+), −4.39 eV for Ti on O (6+), −3.27 eV for Ge on O (5+, spin 1/2), −2.88 eV for Ti on O (5+, spin 1/2), −1.92 eV for Ge on O (4+), −0.46 eV for Ti on O (4+), 1.96 eV for Ti on O (3+, spin 1/2), 3.85 eV for Ge on O (2+), 4.23 eV for Ti on O (2+) and 6.92 eV for Ti on O (+, spin 1/2). Interstitial Ge (4+) has 6 O at 1.78 to 1.96 Å.", "n-type limit: −0.18 eV, counted from the conduction-band bottom into the gap, and so inside the band. Only with the Fermi level there would the Ge vacancy (4−) cost nothing. In a gap this wide, the error in that edge leaves it open whether n-type doping is hindered. This is with chemical potentials, counted from the elements at 0 K, of −4.52 eV for Ti, 0.00 eV for Ge and −2.73 eV for O, in equilibrium with elemental Ge, solid GeO₂ from the Materials Project and solid TiO₂ from the Materials Project.", "In that growth, with the Fermi level at the conduction-band bottom, the formation energies, in the order in which the acceptors would pin it, are 0.73 eV for the Ge vacancy (4−), 1.51 eV for the Ti vacancy (4−), 5.18 eV for O on Ge (4−), 2.76 eV for interstitial O (2−), 4.56 eV for the Ti vacancy (3−, spin 1/2), 6.21 eV for O on Ti (4−), 6.96 eV for O on Ge (3−, spin 1/2), 7.41 eV for O on Ti (3−, spin 1/2), 4.36 eV for interstitial O (−, spin 1/2), 8.80 eV for O on Ge (2−), 9.23 eV for O on Ti (2−), 10.57 eV for O on Ge (−, spin 1/2) and 11.32 eV for O on Ti (−, spin 1/2). Around the Ge vacancy (4−), its 6 nearest O (at first 1.87 to 1.91 Å away) move about 0.15 Å outwards.", "O on Ti (2+), O on Ti (+), O on Ge (2+) and O on Ge (+) are left out, since each doesn't hold that charge here, and takes electrons from the valence band or from distant atoms. Interstitial Ge (2+), Ge on O (3+), O on Ti (6−), O on Ti (5−), O on Ge (6−), O on Ge (5−), Ti on O (2−), Ti on O (−), Ge on O (2−), Ge on O (−), Ge on Ti (2−) and Ge on Ti (−) are left out, since each doesn't hold that charge here, and gives electrons to the conduction band or to distant atoms. Whether a defect holds a charge was tested only in PBEsol or r²SCAN, so a state that is left out might be held with the Fermi level between r²SCAN's band edge and HSE06's. The n-type limit lies beyond r²SCAN's own band edge, so such a state could pin the Fermi level sooner. Ti on Ge wasn't calculated, being neutral at the ions' usual charges. But such an added ion may take another charge, so a limit may be too hopeful. A hole or an electron in a wide orbital that is made of a band's own states is taken to move with that band's edge from r²SCAN to HSE06. The formation energies above include that change, which is 0.76 eV for the Ti vacancy (3−, spin 1/2)."]}, "run_times": {"this_property": ["Our DFT code, r²SCAN single point (12 atoms, 72 k-points): 7 s on 4 vCPUs (Intel Xeon).", "Our DFT code, HSE06 single point with band energies (12 atoms, 90 k-points, bands at 1 k-point): 43 s on 16 vCPUs (Intel Xeon).", "Our DFT code, r²SCAN single point with band energies (12 atoms, 160 k-points, bands at 4 k-points): 13 s on 4 vCPUs (Intel Xeon).", "Our DFT code, r²SCAN DFPT Γ-point phonons, permittivity and Born charges with their ground state (12 atoms, 120 k-points, further k-points of its own for the field's response): 38 s on 16 vCPUs (AMD EPYC).", "Our DFT code, r²SCAN DFPT Γ-point phonons with their ground state (12 atoms, 480 k-points): 62 s on 16 vCPUs (AMD EPYC).", "pydefect, finite-size charge corrections, 108 runs: 2 to 4 s each on 4 vCPUs, summing to 4.1 min.", "Its runs, timed or not, include those on the perfect crystal, and any on an element, but not those behind its hull of competing phases."]}}